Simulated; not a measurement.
{"formula": "Tl3BaMn2F9", "space_group": "P-3m1", "property": "magnetic ground state among collinear orders", "method": {"name": "r²SCAN+U (U = 1.7 eV on Mn)", "program": "dft", "known_error": "On oxides and halides with a U in our tests, it told rightly whether a magnet has a net moment or is an antiferromagnet in 158 of 184, missed measured ordered moments by 0.3 μB on average, and gave an order to 10 of 11 that really have none. Its competing phases and elements may have used any of our builds. Put on one zero, their energies agreed within 0.13 meV per atom in nine of ten, but about one magnetic run in fifty ended in another state."}, "notes": ["The moments are spins alone, and a site's is that within a sphere whose radius is about 0.4 of its atom's shortest bond.", "A label such as F2 counts that element's sites, in the structure's order.", "The values with spin–orbit coupling rest on a further run, with no atom moved and the spins started along c. All the others leave it out.", "In our tests on five chlorides and bromides, the gap in r²SCAN with a U was up to 1.5 eV too narrow. We have tested no fluoride, whose gap may be several eV too narrow.", "With spin–orbit coupling a gap in r²SCAN+U is usually too narrow, so it needn't be nearer the real one than the gap without."], "caution": "Some of these results are doubtful; see the notes after them.", "values": {"magnetic_order": "antiferromagnetic", "kind_of_order_is_decided_in_this_method": true, "net_moment_μB_per_formula_unit": 0.0, "site_moments_μB": {"Mn": [4.19, -4.19], "F2": [0.04, -0.04]}, "with_spin_orbit": {"sizes_of_spin_moments_μB": {"Mn": 4.18}}, "without_it_on_the_same_k_points": {"sizes_of_spin_moments_μB": {"Mn": 4.18}}, "list_of_orders": [{"order": "the ground state's order (spins opposed in all of the Mn–Mn pairs at 4.40 Å and all at 6.81 Å)", "energy_meV_per_magnetic_atom": -8.2}, {"order": "spins opposed in all of the Mn–Mn pairs at 4.40 Å and none at 6.81 Å", "energy_meV_per_magnetic_atom": -8.1}, {"order": "spins opposed in 2/3 of the Mn–Mn pairs at 4.40 Å and 1/3 at 6.81 Å", "energy_meV_per_magnetic_atom": -5.7}, {"order": "spins opposed in 2/3 of the Mn–Mn pairs at 4.40 Å and 2/3 at 6.81 Å", "energy_meV_per_magnetic_atom": -5.6}, {"order": "parallel spins", "energy_meV_per_magnetic_atom": 0}]}, "structure": {"cell": {"a": 6.131, "c": 8.423}, "sites": [["Tl", "1a", 0, 0, 0], ["Tl", "2d", "1/3", "2/3", 0.2522], ["Ba", "1b", 0, 0, 0.5], ["Mn", "2d", "1/3", "2/3", 0.8454], ["F", "3e", 0.5, 0, 0], ["F", "6i", 0.1697, 0.8303, 0.7155]], "relaxed_in": "r²SCAN+U (U = 1.7 eV on Mn)", "starting_structure": "a calculated one from the Alexandria database"}, "ground_state": {"method": "r²SCAN+U", "program": "dft", "energy_above_hull_meV_per_atom": 58}, "notes_on_the_results": {"notes": ["By their coarse meshes of k-points, the list's energies can be several meV off.", "Spins are opposed in all of the Mn–Mn pairs at 4.39 Å and in none at 6.13 Å. The spins form alternating (001) layers, 2.6 to 5.8 Å apart. The pairs that F bridges at over 140° are Mn–F–Mn at 4.39 Å (180°), all opposed.", "This is the lowest state found from eight collinear starts. The list's distances and energies, per Mn, are from rougher runs with fewer k-points, on the structure relaxed from parallel spins. With the two compared states relaxed and with the full k-points, this state lies 8.3 meV per Mn below parallel spins. In rougher runs, whose k-points may differ, another magnetic order lies only 2.5 meV per Mn above the one that is given, and has a gap in r²SCAN+U that is about 0.5 eV narrower. The list leaves out further states, from −3.0 up."]}}